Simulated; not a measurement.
{"formula": "CaGdPd4In2", "space_group": "P-6m2", "property": "electric field gradients and quadrupole couplings", "method": {"name": "r²SCAN", "program": "our DFT code", "known_error": "In our tests on 74 crystals, none a known magnet or with a U, 83 quadrupole couplings lay typically 10% from the measured ones, but small ones can be far off, and in four salts with nearly degenerate d orbitals Fe's Mössbauer splittings were mostly 1.6 to 3 times too large."}, "notes": ["The gradients are for atoms at rest. Vzz is the tensor's principal value of largest size. A coupling is the size of eQVzz/h, for the isotope's tabulated quadrupole moment Q (Stone, IAEA, INDC(NDS)-0833, 2021). A site's number counts its element's sites in the structure's order.", "Spin–orbit coupling is left out, which can move the gradients at and beside Gd and In. In our tests it moved some heavy elements' by next to nothing, and Bi's in Bi₂Se₃ by over half.", "The gradient at Gd is less sure than the known error says: in our tests on three metals, Gd's was 0.4 to 1.6 times the measured one.", "The gradients are those of the magnetic state, whose order, uneven filling of the orbitals or slight distortion can give a site a gradient or an asymmetry that the structure's symmetry forbids. Where it makes a site's atoms differ, the largest is given. An NQR line leaves out the hyperfine field of that order, which would split it.", "The remaining notes are on the crystal's structure and ground state.", "r²SCAN can choose the wrong magnetic order in a metal."], "caution": "Some of these results are doubtful; see the notes after them.", "structure": {"cell": {"a": 4.595, "c": 9.007}, "sites": [["Ca", "1a", 0, 0, 0], ["Gd", "1d", "1/3", "2/3", 0.5], ["Pd", "2g", 0, 0, 0.3362], ["Pd", "2h", "1/3", "2/3", 0.1734], ["In", "2i", "2/3", "1/3", 0.2485]], "relaxed_in": "r²SCAN", "starting_structure": "a calculated one from the Open Quantum Materials Database"}, "values": {"sites": {"Ca": {"Vzz_1e21_V_per_m2": -2.09, "asymmetry": 0.0, "isotope": "43Ca", "quadrupole_coupling_size_MHz": 2.07, "highest_NQR_line_MHz": 0.443}, "Gd": {"Vzz_1e21_V_per_m2": -9.09, "asymmetry": 0.02, "isotope": "155Gd", "quadrupole_coupling_size_MHz": 279, "highest_NQR_line_MHz": 140}, "Pd1": {"Vzz_1e21_V_per_m2": -1.77, "asymmetry": 0.01, "isotope": "105Pd", "quadrupole_coupling_size_MHz": 28.2, "highest_NQR_line_MHz": 8.46}, "Pd2": {"Vzz_1e21_V_per_m2": 2.88, "asymmetry": 0.02, "isotope": "105Pd", "quadrupole_coupling_size_MHz": 45.9, "highest_NQR_line_MHz": 13.8}, "In": {"Vzz_1e21_V_per_m2": 18.0, "asymmetry": 0.0, "Vzz_axis": "along c", "isotope": "115In", "quadrupole_coupling_size_MHz": 336, "highest_NQR_line_MHz": 55.9}}}, "ground_state": {"method": "r²SCAN", "program": "our DFT code", "energy_above_hull_meV_per_atom": 12, "magnetic_order": "antiferromagnetic", "kind_of_order_is_decided_in_this_method": false}, "notes_on_the_results": {"notes": ["By Löwdin's projections, In's p orbital along the axis of Vzz holds 0.63 electrons, and the two across it 0.80 each on average. These counts move charge from anions to cations, so they compare only between sites with like neighbours, and to about 0.03 electron. In our tests an imbalance of under 0.2 electron followed the gradient poorly.", "The gradient at Pd1 and Pd2 is what is left of large parts that cancel. In our repeats of gradients over 0.3 × 10²¹ V/m² that passed our other checks, our DFT code's and VASP's sizes differed by over a quarter at 3 of 36 sites of Pd and 12 of 55 of Pt.", "At Ca, Gd, Pd1 and Pd2, a coarser mesh of k-points may change the gradient by up to a quarter, or by 0.04 × 10²¹ V/m² where it is small.", "The remaining notes are on the crystal's structure and ground state.", "The magnetic order is undecided, since the lowest states are too close to rank with confidence."]}, "run_times": {"this_property": ["Our DFT code, r²SCAN single point with electric field gradients, 2 runs (16 atoms, spin-polarised): 68 s (384 k-points) and 88 s (588 k-points) on 16 vCPUs (AMD EPYC).", "Our DFT code, r²SCAN single point (16 atoms, 432 k-points, spin-polarised): 88 s on 16 vCPUs (AMD EPYC).", "Together these used 65 vCPU-minutes."]}}